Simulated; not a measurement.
{"formula": "Cu2CdGeTeS3", "space_group": "Cm", "property": "elastic stiffness", "method": {"name": "r²SCAN, from the stresses under strains of about 1% with the atoms relaxed, at 0 K", "program": "dft", "known_error": "In our tests of r²SCAN on semiconductors and insulators without moments, the bulk modulus was typically 6% from the measured one (167 crystals), and the shear modulus 4%, mostly too high (57)."}, "notes": ["The constants are the independent ones, in Voigt's notation, with x along a and y in the plane of a and b.", "The first three moduli are a polycrystal's, as Hill's means of Reuss's and Voigt's bounds, and they give the sound speeds and the Debye temperature. The hydrostatic bulk modulus is a single crystal's, in the limit of zero pressure. The minimum conductivity is Cahill's estimate of what vibrations alone would carry in the same solid fully disordered, at high temperature, and isn't the crystal's.", "An elastically stable crystal can still have unstable vibrations.", "The values leave out spin–orbit coupling.", "The remaining notes are on the crystal's structure and ground state.", "r²SCAN puts Cu's and Ag's filled d levels too high, so such a compound's gap is typically 0.6 to 1.1 eV too narrow, and can close."], "structure": {"cell": {"a": 8.033, "b": 7.992, "c": 6.672, "beta": 125.58}, "sites": [["Cu", "4b", 0, 0.2234, 0], ["Cd", "2a", 0.4881, 0, 0.4547], ["Ge", "2a", 0.9656, 0, 0.4669], ["Te", "2a", 0.3575, 0, 0.7596], ["S", "2a", 0.8784, 0, 0.7346], ["S", "4b", 0.3474, 0.2754, 0.2073]], "relaxed_in": "r²SCAN", "starting_structure": "a calculated one from the Open Quantum Materials Database"}, "values": {"bulk_modulus_GPa": 68.5, "shear_modulus_GPa": 26.9, "young_modulus_GPa": 71.5, "poisson_ratio": 0.33, "elastically_stable": true, "elastic_constants_GPa": {"C11": 118, "C12": 36.3, "C13": 55.2, "C22": 111, "C23": 59.2, "C33": 86.8, "C44": 36.5, "C55": 37.3, "C66": 17.0, "C15": -0.1, "C25": 0.3, "C35": 0.9, "C46": -1.0}, "density_g_per_cm3": 5.11, "hydrostatic_bulk_modulus_GPa": 68.4, "bulk_modulus_bounds_GPa": [68.4, 68.6], "shear_modulus_bounds_GPa": [24.7, 29.2], "universal_anisotropy_index": 0.9, "bulk_over_shear_modulus": 2.54, "young_moduli_along_x_y_z_GPa": [82.5, 71.0, 43.1], "linear_compressibilities_along_x_y_z_per_TPa": [4.49, 4.56, 5.56], "longitudinal_sound_speed_km_per_s": 4.52, "transverse_sound_speed_km_per_s": 2.3, "mean_sound_speed_km_per_s": 2.57, "debye_temperature_K": 274, "minimum_lattice_thermal_conductivity_W_per_m_K": 0.65}, "ground_state": {"method": "r²SCAN", "program": "dft", "energy_above_hull_meV_per_atom": 41, "magnetic_order": "none"}, "run_times": {"this_property": ["r²SCAN relaxation in a fixed cell for the elastic constants, 5 runs (8 atoms, 288 k-points): from 57 s (5 steps) to 1.9 min (3 steps) on 4 vCPUs (Intel Xeon), summing to 6.7 min.", "r²SCAN relaxation in a fixed cell for the elastic constants, 4 runs (8 atoms, 288 k-points, 5 steps): 5 s each on one H100 GPU, summing to 19 s.", "Together these used 27 vCPU-minutes and 19 s of an H100."]}}